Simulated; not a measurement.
{"formula": "BaErAgSe3", "space_group": "Cmcm", "property": "refractive index and optical absorption", "method": {"name": "r²SCAN+rVV10 by independent particles, moved to HSE06's gap, without excitons, local fields, phonons or spin–orbit coupling", "program": "our DFT code"}, "notes": ["The 4f electrons of Er are held in the core, so every transition from or to them is missing, and the real crystal can absorb light below these onsets.", "The onsets share the error of HSE06's gap. In our tests on 80 compounds of Cu or Ag, HSE06 missed the measured gap by 0.35 eV on average, and was usually too narrow.", "Coordinates of k are in the reciprocal axes of the conventional cell.", "The remaining notes are on the crystal's structure and ground state.", "Er is calculated as trivalent, with its 4f electrons held in the core, so their moment and levels are left out. Its PAW file is pslibrary's, regenerated with an added f projector that was set by agreement with VASP.", "r²SCAN+rVV10 puts Cu's and Ag's filled d levels too high, so such a compound's gap is typically 0.6 to 1.1 eV too narrow, and can close."], "values": {"refractive_index_at_long_wavelengths": 2.57, "electronic_permittivity": 6.59, "refractive_index_at_589_nm": 2.76, "refractive_index_at_589_nm_by_polarisation": {"along a": 2.8, "along b": 2.72, "along c": 2.77}, "birefringence_at_long_wavelengths": 0.055, "birefringence_at_589_nm": 0.086, "abbe_number": null, "onset_of_direct_absorption_at_1_per_μm_eV": 2.48, "onset_above_band_gap_eV": 0.45, "onset_of_direct_absorption_at_10_per_μm_eV": 3.63, "direct_absorption_at_589_nm_per_μm": 0, "efficiency_of_an_ideal_solar_cell_0.5_μm_thick_by_direct_absorption_percent": 9.3}, "structure": {"cell": {"a": 4.225, "b": 14.076, "c": 10.598}, "sites": [["Ag", "4c", 0, 0.4678, 0.25], ["Ba", "4c", 0, 0.7507, 0.25], ["Er", "4a", 0, 0, 0], ["Se", "4c", 0, 0.0782, 0.25], ["Se", "8f", 0, 0.3641, 0.0473]], "relaxed_in": "r²SCAN+rVV10", "starting_structure": "a calculated one from the Open Quantum Materials Database"}, "ground_state": {"method": "r²SCAN+rVV10", "program": "our DFT code", "energy_above_hull_meV_per_atom": 0, "magnetic_order_without_4f_moments": "none"}, "notes_on_the_results": {"notes": ["Every transition is moved up by 0.46 eV, which makes the least direct gap 2.35 eV, as in HSE06. The band gap in HSE06 is 2.03 eV, and without phonons nothing is absorbed between the two.", "The transition across r²SCAN+rVV10's least direct gap, at the zone-boundary point k = (0, 1, 0), is weak: its Kane energy 2|p|²/m is 0.12 eV, as a mean over polarisations (0.07 along a, 0.00 along b and 0.30 along c). That is summed over the 2 transitions within about 0.03 eV of the lowest. The first transition at that point whose mean Kane energy is 1 eV or more lies 1.42 eV higher.", "Some polarisation reaches 1 per μm at 2.40 eV, and at 3.14 eV all of them do, a spread of 0.73 eV. By axis, it is first reached at 2.40 eV along a, 2.85 eV along b and 3.14 eV along c.", "Up to 9 eV, the mean ε₂, smoothed, has a peak of 12 at 4.3 eV.", "The mean index rises by 0.1767 from 656 to 486 nm, for an Abbe number of 10.0, which doesn't count, since the crystal absorbs at or near those wavelengths.", "Sunlight (AM1.5G) offers 13.8 mA/cm² above the band gap of 2.03 eV, of which a film 500 nm thick on a mirror, with no reflection at its front, absorbs 5.9 by direct transitions. With only the radiative loss of a perfect absorber with that gap, a film's efficiency would be 9.3%. With so indirect a gap a real film also absorbs with a phonon's help, as silicon does, and could be far more efficient."], "on_the_method": {"known_error": "We have no test with 4f electrons held in the core, and in our tests on 54 other crystals with direct gaps over 1.2 eV, it missed the refractive index measured below the gap by 3% on average."}}, "run_times": {"this_property": ["Our DFT code, HSE06 single point (12 atoms, 48 k-points): 99 s on 16 vCPUs (AMD EPYC).", "Our DFT code, r²SCAN+rVV10 single point with independent-particle optics, 2 runs (12 atoms, 81 k-points): 42 s (1 k-point for the optics, 42 empty bands) and 9.3 min (78 empty bands) on 4 vCPUs (AMD EPYC).", "Together these used 67 vCPU-minutes."]}}